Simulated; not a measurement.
{"title": "Selective deposition: a molecule's loss from a full layer of BuSH [butanethiol] on amorphous InGaZnO₄ with 6.9 OH per nm², by heat", "notation": "A star marks what is bound to the surface. Where an atom or a bond is called the face's, it may be the layer's.", "scope": "Only a few sorts of loss were searched, and “the by-product” is whatever leaves the layer. The molecule's going back as it came isn't among them. A step that takes a proton of the face's was tried only for a molecule with one nearby. No other isomer of what leaves was searched.", "series": [{"series": "Selective deposition: a molecule's loss from a layer of BuSH [butanethiol] on each surface, by heat", "what_changes": "the surface"}, {"series": "Selective deposition: a molecule's loss from a layer of each inhibitor on amorphous InGaZnO₄ with 6.9 OH per nm², by heat", "what_changes": "the inhibitor"}], "method": {"slab": "The slab was cut from a glass that the learned potential PET-MAD-S 1.6 quenched from the melt, and that r²SCAN+rVV10 relaxed to zero stress. Its lower part is held, and carries three split water molecules. That potential placed the water, and annealed the slab, and r²SCAN+rVV10 then chose among several forms. It carries a layer of C₄H₉S from BuSH, held by S–Ga bonds, in place of some of the face's OH (BuSH + OH* → C₄H₉S* + H₂O), with 6 in the cell, or 5.2 per nm². Learned potentials proposed that packing, and it's full by our own criterion. For each sort of loss up to three molecules were tried, from the half that the potential finds better held (or the nearest pairs, for a disulfide), and the easiest is given. A weaker one may go sooner, and the last ones later. For this record DFT relaxed all but the 49 held atoms of the slab's 177 (Ga₁₂In₁₂Zn₁₂C₂₄H₆₂S₆O₄₉), in a periodic cell of 10.83 by 10.76 Å at 88° (1.16 nm²) that is 32.5 Å high.", "dft": "Plane-wave PAW DFT, with a cutoff of 540 eV (around which the plane waves fade out), the Γ point alone, Gaussian smearing of 0.01 eV and a dipole correction. Each gas is one molecule in a box, at the same cutoff. Structures were converged on r²SCAN+rVV10's own forces, to 0.03 eV/Å unless a doubt says otherwise, by our optimiser, in which a learned potential only chooses the next point. Each energy is then a single point with a search for lower electronic states, magnetic ones included. The values in HSE06-D3(BJ), optB88-vdW and rev-vdW-DF2 are such single points on r²SCAN+rVV10's structures, and not those methods' own minima or saddles. ωB97M-V was run only where r²SCAN+rVV10 gives the slab a gap of over 1.2 eV in all the states concerned.", "search_for_reactions": "The sorts of reaction were chosen by rule, from the molecule's groups and the face's sites. Each was searched with the potential PET-MAD (PET-MAD-S 1.6, learned from r²SCAN without spin), with D3(BJ) added, from many conformers at a few sites of each kind, by climbing from half-made bonds and by driving them. DFT followed the likeliest paths of the likeliest sorts, going by their tops and by how firmly their products are held. A product is its own path's, and a lower one may lie at another site. A saddle has a negative curvature in DFT, and was followed down on both sides. No barrier was searched for between the layer and a path's own start. A lower path, or another reaction altogether, may exist.", "warnings": "The optimiser's points go through the program's interface for dynamics, which can warn of a trajectory's energy whenever the search jumps to an unrelated structure. A real change of electronic state at a given structure shows against its single point, and is then listed as a doubt.", "states": "All of these are r²SCAN+rVV10's, unless a key names another method. An atom's number is its place in the cell, and a bonded neighbour is any atom within about 1.3 times the sum of the covalent radii, which at a saddle can be a mere contact. Energies count from the surface before the step, with any arriving gas far away. An imaginary wavenumber is from DFT's curvature along a direction that the optimiser's model gave, so its size is a lower limit. A slab's gap and edges are those of the whole thin slab at its k-points, surface states and underside included, so they aren't the material's own. Where a molecule has no bound empty level, its LUMO is a state of its box. The dipole is the whole cell's, and is positive where its positive end is on top. Lists of vibrations hold the other atoms still, and so can give a smaller imaginary one. Positions are those of the molecule and the atoms that hold it, with the vacuum along +z."}, "known_errors": ["This method's transition states missed our check against measurements: r²SCAN+rVV10 put 18 of 19, mostly of small molecules on silicon and metals, lower against the gas than experiments do, and was off by 0.38 eV on average (76% of their mean size, or 3.7 decades in a rate at 250 °C), and rev-vdW-DF2 by 0.30 eV (59%). A second check judged r²SCAN+rVV10's mean errors by pass marks that we fixed beforehand. Its measurements are mostly of small molecules, and its desorptions mostly of weakly bound ones, near 200 K. The 55 free-energy barriers to desorption from metals were 22% off, mostly too high, which passes, but is no better than guessing one value for all (rev-vdW-DF2 was 30% off, mostly too low, and misses). Without Au and Ag r²SCAN+rVV10's error is 32%, which would miss. The 31 on bare oxides and graphite were 18% off, which passes (rev-vdW-DF2 was 29% off, and misses). The 20 prefactors of desorption were 1.5 decades off, mostly too high, which only just passes, but is no better than guessing one value for all. The 16 free-energy barriers to a first reaction on metals were 26% off, mostly too low, which misses (rev-vdW-DF2 was 26% off, mostly too low, and misses). The 14 free-energy barriers to a layer's decomposition on metals were 51% off, mostly too high, which misses, and is no better than guessing one value for all (rev-vdW-DF2 was 50% off, and misses). The worst was four times too high, in a perfect layer that left its fragments no free site, and 3 more layers gave no value. The 10 chances that a precursor reacts at a collision were 4.2 decades off, too high in 8, which misses, and is no better than guessing one value for all (rev-vdW-DF2 was 4.0 decades off, too high in 8, and misses). About half of those references are our estimates from the dose that saturates a face, whereas the calculation is for its best site. The 12 chances that H₂ or CH₄ reacts at a collision with a metal were 1.6 decades off, too high in 12, which passes (rev-vdW-DF2 was 1.0 decades off, too high in 10, and passes). The 43 full layers' densities were 27% off, which misses. On metals the outcome was right for 42 of 43 molecules that react on heating, and 18 of 27 that leave whole, which misses. Another 5 of its slowest cases hadn't ended. No rate was checked for a precursor of Mo, Ru or Hf, on a native oxide, or for any precursor on a layer.", "Outside the rates, energies are electronic ones, extrapolated to no smearing, with no zero-point, thermal or entropy terms and no spin–orbit coupling. They hold for this slab and coverage, and the slab's size wasn't varied for this case.", "The layer is one small, perfect patch, and its neighbours' rearranging adds noise to every energy. A molecule beside a gap, a step or an earlier loss may go much sooner. One that has made further bonds to the face or to its neighbours, which this layer leaves out, may go much later.", "These are calculated steps on ideal slabs, and no forecast of whether or where a film grows, even where the methods agree. A rule that we built on such steps called 22 of 50 published cases of selective deposition rightly (44%), where always saying “no selectivity” gets 25.", "The InGaZnO₄ slab isn't in its lowest form. The values here count from the slab as it was prepared, unless they say otherwise."], "doubts": ["This is one patch of 1.2 nm² of one glass, whose sites differ from each other and from other patches'.", "Some of these results are doubtful; see the notes after them."], "reactions": [{"sort": "leaving with a proton of the face's", "equation": "C₄H₉S* + H* → BuSH", "reacting_bonds": {"where_the_path's_search_began": "with the proton of an OH bonded to one Ga and one In, for the third molecule that was tried", "bonds_to_form": ["H91–S140"], "bonds_to_break": ["O79–H91"], "bonds_free_to_break_or_stay": ["S140–In62"]}, "outcome": "One saddle was found on the path.", "values": [{"quantity": "energy of the highest saddle, from the surface before it", "eV": {"r²SCAN+rVV10": 1.24, "HSE06-D3(BJ)": 1.42, "optB88-vdW": 1.14, "rev-vdW-DF2": 1.13}, "agreement": "The slab's 4 methods with dispersion agree on the sign, and span 0.29 eV, or 23% of r²SCAN+rVV10's value."}, {"quantity": "reaction energy with all the products on the surface, from the surface before it", "eV": {"r²SCAN+rVV10": 1.08, "HSE06-D3(BJ)": 1.24, "optB88-vdW": 0.96, "rev-vdW-DF2": 0.99}, "agreement": "The slab's 4 methods with dispersion agree on the sign, and span 0.28 eV, or 26% of r²SCAN+rVV10's value."}, {"quantity": "reaction energy with the by-product in the gas, from the surface before it", "eV": {"r²SCAN+rVV10": 2.04, "HSE06-D3(BJ)": 2.21, "optB88-vdW": 2.02, "rev-vdW-DF2": 1.81}, "agreement": "The slab's 4 methods with dispersion agree on the sign, and span 0.40 eV, or 20% of r²SCAN+rVV10's value."}, {"quantity": "desorption energy of the by-product, which includes the surface's relaxation afterwards, with no barrier searched for", "eV": {"r²SCAN+rVV10": 0.96, "HSE06-D3(BJ)": 0.97, "optB88-vdW": 1.06, "rev-vdW-DF2": 0.82}, "agreement": "The slab's 4 methods with dispersion agree on the sign, and span 0.24 eV, or 25% of r²SCAN+rVV10's value."}], "states": [{"state": "the path's start", "is": "a minimum", "energy_eV": -0.03, "lengths_Å": {"H91–S140": 3.64, "O79–H91": 0.96, "S140–In62": 2.45}, "bonded_neighbours_Å": {"In62": "O79 2.18, O70 2.18, O66 2.18, O72 2.30, S140 2.45, S112 2.84", "O79": "H91 0.96, Ga81 1.89, In62 2.18", "H91": "O79 0.96", "S140": "C139 1.83, In62 2.45"}, "bader_charges_e": {"In62": 1.75, "O79": -1.25, "H91": 0.59, "S140": -0.46}, "gap_eV": {"r²SCAN+rVV10": 0.97, "HSE06-D3(BJ)": 1.73}, "dipole_e_Å": -0.31}, {"state": "the saddle", "is": "a saddle", "energy_eV": 1.24, "lengths_Å": {"H91–S140": 1.48, "O79–H91": 1.49, "S140–In62": 2.76}, "angles_deg": {"O79–H91–S140": 143, "In62–S140–H91": 61}, "imaginary_wavenumber_per_cm": 474, "bonded_neighbours_Å": {"In62": "O79 2.04, O66 2.09, O70 2.26, O72 2.33, S112 2.73, S140 2.76", "O79": "Ga81 1.83, In62 2.04", "H91": "S140 1.48", "S140": "H91 1.48, C139 1.82, In62 2.76"}, "bader_charges_e": {"In62": 1.79, "O79": -1.23, "H91": 0.32, "S140": -0.33}, "gap_eV": {"r²SCAN+rVV10": 1.48, "HSE06-D3(BJ)": 2.28}, "dipole_e_Å": -0.1, "other_bonds_since_the_reactants": "In31–O70 formed"}, {"state": "the path's end", "is": "a minimum", "energy_eV": 1.08, "lengths_Å": {"H91–S140": 1.35, "O79–H91": 2.91, "S140–In62": 2.75}, "bonded_neighbours_Å": {"In62": "O79 2.00, O66 2.10, O70 2.27, O72 2.34, S140 2.75, S112 2.76", "O79": "Ga81 1.82, In62 2.00", "H91": "S140 1.35", "S140": "H91 1.35, C139 1.83, In62 2.75"}, "bader_charges_e": {"In62": 1.78, "O79": -1.23, "H91": -0.01, "S140": 0.0}, "gap_eV": {"r²SCAN+rVV10": 1.53, "HSE06-D3(BJ)": 2.34}, "dipole_e_Å": 0.07, "other_bonds_since_the_reactants": "In31–O70 formed"}, {"state": "the surface after the step", "is": "a minimum", "bonded_neighbours_Å": {"In62": "O79 1.99, O66 2.07, O70 2.19, O72 2.35, S112 2.68", "O79": "Ga81 1.82, In62 1.99"}, "bader_charges_e": {"In62": 1.77, "O79": -1.2}, "gap_eV": {"r²SCAN+rVV10": 1.57, "HSE06-D3(BJ)": 2.38}, "band_edges_from_the_vacuum_eV": {"r²SCAN+rVV10": {"highest_filled": -5.27, "lowest_empty": -3.7}, "HSE06-D3(BJ)": {"highest_filled": -5.81, "lowest_empty": -3.43}}, "dipole_e_Å": -0.19, "other_bonds_since_the_reactants": "In31–O70 formed"}, {"state": "the leaving gas", "is": "a molecule of C₄H₁₀S", "lengths_Å": {"H91–S140": 1.34}, "bonded_neighbours_Å": {"H91": "S140 1.34", "S140": "H91 1.34, C139 1.82"}, "bader_charges_e": {"H91": -0.06, "S140": 0.0}, "homo_lumo_gap_eV": {"r²SCAN+rVV10": 5.38, "HSE06-D3(BJ)": 5.77}}], "vibrations_at_its_top": {"method": "r²SCAN+rVV10, harmonic, with imaginary wavenumbers written as negative", "moving_atoms": "C4H10InOS", "zero_point_energy_less_the_reactants_eV": -0.13, "wavenumbers_per_cm": [3129, 3093, 3083, 3075, 3045, 3025, 3014, 2999, 2988, 1523, 1499, 1493, 1482, 1460, 1454, 1400, 1379, 1330, 1315, 1286, 1238, 1213, 1108, 1093, 1063, 1004, 970, 894, 874, 788, 751, 695, 650, 553, 478, 343, 283, 263, 243, 232, 195, 156, 141, 129, 106, 99, 87, 73, 46, 33, -457]}, "positions_Å": {"the saddle": "In62 0.73 2.72 16.44; O66 0.31 1.06 15.25; O70 0.78 3.95 14.55; O72 -1.59 2.61 16.32; O79 0.53 4.59 17.25; Ga81 0.04 5.43 15.70; H91 0.59 3.88 18.55; S112 3.45 2.83 16.74; C136 1.19 1.90 23.75; C137 0.90 1.55 22.30; C138 -0.16 2.46 21.69; C139 -0.43 2.18 20.22; S140 1.01 2.62 19.18; H141 1.95 1.24 24.18; H142 1.55 2.93 23.84; H143 0.29 1.81 24.37; H144 0.56 0.51 22.23; H145 1.81 1.62 21.71; H146 -1.11 2.34 22.24; H147 0.13 3.51 21.82; H148 -1.30 2.72 19.84; H149 -0.60 1.11 20.06", "the surface after the step": "In62 0.81 2.81 16.27; O66 0.41 1.10 15.19; O70 0.82 4.00 14.44; O72 -1.53 2.61 16.21; O79 0.55 4.55 17.21; Ga81 0.05 5.47 15.72; S112 3.45 2.79 16.78"}}, {"sort": "loss of an alkene", "equation": "C₄H₉S* → C₄H₈ + S* + H*", "reacting_bonds": {"where_the_path's_search_began": "with a hydrogen going to an O atom bonded to two Ga and one Zn, for the first molecule that was tried", "bonds_to_form": ["H132–O67"], "bonds_to_break": ["S126–C125", "C124–H132"]}, "outcome": "One saddle was found on the path.", "doubts": ["Some of these results are doubtful; see the notes after them."], "values": [{"quantity": "energy of the highest saddle, from the surface before it", "eV": {"r²SCAN+rVV10": 2.03, "HSE06-D3(BJ)": 2.25, "optB88-vdW": 1.92, "rev-vdW-DF2": 1.92}, "agreement": "The slab's 4 methods with dispersion agree on the sign, and span 0.33 eV, or 16% of r²SCAN+rVV10's value."}, {"quantity": "reaction energy with all the products on the surface, from the surface before it", "eV": {"r²SCAN+rVV10": 0.37, "HSE06-D3(BJ)": 0.42, "optB88-vdW": 0.27, "rev-vdW-DF2": 0.34}, "agreement": "The slab's 4 methods with dispersion agree on the sign, and span 0.15 eV, or 41% of r²SCAN+rVV10's value."}, {"quantity": "reaction energy with the by-product in the gas, from the surface before it", "eV": {"r²SCAN+rVV10": 0.78, "HSE06-D3(BJ)": 0.81, "optB88-vdW": 0.79, "rev-vdW-DF2": 0.64}, "agreement": "The slab's 4 methods with dispersion agree on the sign, and span 0.17 eV, or 22% of r²SCAN+rVV10's value."}, {"quantity": "desorption energy of the by-product, which includes the surface's relaxation afterwards, with no barrier searched for", "eV": {"r²SCAN+rVV10": 0.41, "HSE06-D3(BJ)": 0.39, "optB88-vdW": 0.52, "rev-vdW-DF2": 0.3}, "agreement": "The slab's 4 methods with dispersion agree on the sign, and span 0.22 eV, or 54% of r²SCAN+rVV10's value."}], "states": [{"state": "the saddle", "is": "a saddle", "energy_eV": 2.03, "lengths_Å": {"H132–O67": 1.19, "S126–C125": 2.38, "C124–H132": 1.43}, "angles_deg": {"C124–H132–O67": 171}, "imaginary_wavenumber_per_cm": 1134, "bonded_neighbours_Å": {"O67": "H132 1.19, Ga78 1.85, Zn71 1.95", "C124": "H133 1.09, C125 1.40, C123 1.53", "C125": "H135 1.08, H134 1.09, C124 1.40", "S126": "Ga78 2.15, Ga68 2.53", "H132": "O67 1.19"}, "bader_charges_e": {"O67": -1.26, "C124": -0.16, "C125": -0.02, "S126": -0.78, "H132": 0.46}, "gap_eV": {"r²SCAN+rVV10": 1.27, "HSE06-D3(BJ)": 1.91}, "dipole_e_Å": -0.24, "other_bonds_since_the_reactants": "In31–O70 and Ga68–S126 formed, and In62–O70 and O67–Ga81 parted"}, {"state": "the path's end", "is": "a minimum", "energy_eV": 0.37, "lengths_Å": {"H132–O67": 0.97, "S126–C125": 3.6, "C124–H132": 2.36}, "bonded_neighbours_Å": {"O67": "H132 0.97, Ga78 1.92, Zn71 2.02", "C124": "H133 1.09, C125 1.33, C123 1.49", "C125": "H135 1.08, H134 1.09, C124 1.33", "S126": "Ga78 2.12, Ga68 2.40", "H132": "O67 0.97"}, "bader_charges_e": {"O67": -1.27, "C124": -0.07, "C125": -0.07, "S126": -0.94, "H132": 0.59}, "gap_eV": {"r²SCAN+rVV10": 1.32, "HSE06-D3(BJ)": 2.11}, "dipole_e_Å": -0.27, "other_bonds_since_the_reactants": "In31–O70 and Ga68–S126 formed, and In62–O70 and O67–Ga81 parted"}, {"state": "the surface after the step", "is": "a minimum", "lengths_Å": {"H132–O67": 0.96}, "bonded_neighbours_Å": {"O67": "H132 0.96, Ga78 1.93, Zn71 2.03", "S126": "Ga78 2.13, Ga68 2.41", "H132": "O67 0.96"}, "bader_charges_e": {"O67": -1.26, "S126": -0.95, "H132": 0.58}, "gap_eV": {"r²SCAN+rVV10": 1.31, "HSE06-D3(BJ)": 2.1}, "band_edges_from_the_vacuum_eV": {"r²SCAN+rVV10": {"highest_filled": -5.24, "lowest_empty": -3.93}, "HSE06-D3(BJ)": {"highest_filled": -5.78, "lowest_empty": -3.68}}, "dipole_e_Å": -0.37, "other_bonds_since_the_reactants": "In31–O70 and Ga68–S126 formed, and Ga58–O65, In62–O70 and O67–Ga81 parted"}], "notes_on_the_results": {"doubts": ["By the saddle, In31–O70 formed too. The energies include that.", "By the surface after the step, In62–O70 parted too. The energies include that."]}}], "rates": {"about": "Rates are by transition-state theory, from each named method's energies on r²SCAN+rVV10's structures, with a value for each temperature. The spread is the range of the methods' logarithms. rev-vdW-DF2 and optB88-vdW are close kin, so their agreement shows little. Gases are ideal, with their translation, rigid rotation, symmetry number and spin. Calculated vibrations are r²SCAN+rVV10's harmonic ones, of the whole molecule and of the surface's light atoms that it engages. A small imaginary one counts as real, and any under 50 cm⁻¹ is raised to that. Estimated vibrations come from a rule of ours, which turns a gas's rigid motions into soft vibrations and is fitted to calculated ones, so their prefactors are only typical ones. On 919 calculated states, most of them outside that fit, it misses the free energy's thermal part by 12% on average (about 13-fold in a rate at 280 °C), and by far more with bulky ligands, so it's shifted to match a like calculated state where there is one. Every site is taken to cover 0.2 nm², to match the calculated one, to ignore its neighbours and to trap each molecule that strikes it while it's empty. Desorption follows from that by detailed balance. “At once” marks a constant over kT/h, about 10¹³ s⁻¹, where this theory fails and no spread is given. A reaction's rate is how fast an unreacted site is converted for good, if that were its only reaction. A layer's group that leaves as a molecule counts as lost only once it's in the gas. Tunnelling, other conformers and a weakly bound molecule's free gliding are left out, so the spread isn't the whole error. These are single steps on an ideal face, and not rates of growth.", "celsius": [150, 250, 350, 450], "reactions": [{"equation": "C₄H₉S* + H* → BuSH", "vibrations": "calculated", "over_its_transition_state": {"log10_prefactor_per_second_at_250_C": 12.9, "arrhenius_activation_energy_eV_at_250_C": {"r²SCAN+rVV10": 1.12, "rev-vdW-DF2": 1.01, "optB88-vdW": 1.02, "HSE06-D3(BJ)": 1.3}, "log10_rate_constant_per_second": {"r²SCAN+rVV10": [-0.4, 2.1, 3.9, 5.1], "rev-vdW-DF2": [0.9, 3.2, 4.8, 5.9], "optB88-vdW": [0.8, 3.1, 4.7, 5.8], "HSE06-D3(BJ)": [-2.5, 0.4, 2.4, 3.9], "spread": [3.4, 2.8, 2.4, 2.0]}}, "log10_reverse_rate_constant_per_second": {"r²SCAN+rVV10": [11.8, 12.0, 12.1, 12.2], "rev-vdW-DF2": [12.1, 12.2, 12.3, 12.4], "optB88-vdW": [11.6, 11.9, 12.0, 12.2], "HSE06-D3(BJ)": [11.7, 11.9, 12.1, 12.2], "spread": [0.5, 0.3, 0.3, 0.2]}, "desorption_of_its_by_product": {"log10_prefactor_per_second_at_250_C": 17.9, "arrhenius_activation_energy_eV_at_250_C": {"r²SCAN+rVV10": 0.84, "rev-vdW-DF2": 0.7, "optB88-vdW": 0.93, "HSE06-D3(BJ)": 0.85}, "log10_rate_constant_per_second": {"r²SCAN+rVV10": [7.8, 9.7, 11.0, 11.9], "rev-vdW-DF2": [9.5, 11.1, 12.2, 12.9], "optB88-vdW": [6.7, 8.8, 10.3, 11.3], "HSE06-D3(BJ)": [7.8, 9.7, 11.0, 11.9], "spread": [2.8, 2.3, 1.9, 1.6]}}, "log10_rate_per_site_per_second_if_it_were_the_only_reaction": {"r²SCAN+rVV10": [-4.4, -0.1, 2.7, 4.6], "rev-vdW-DF2": [-1.7, 2.0, 4.4, 5.8], "optB88-vdW": [-4.2, 0.1, 2.9, 4.9], "HSE06-D3(BJ)": [-6.4, -1.8, 1.4, 3.4], "spread": [4.7, 3.8, 3.0, 2.4]}}, {"equation": "C₄H₉S* → C₄H₈ + S* + H*", "vibrations": "estimated", "over_its_transition_state": {"log10_prefactor_per_second_at_250_C": 12.9, "log10_rate_constant_per_second": {"r²SCAN+rVV10": [-9.2, -4.9, -2.1, 0.0], "rev-vdW-DF2": [-7.9, -3.9, -1.2, 0.8], "optB88-vdW": [-7.9, -3.9, -1.2, 0.8], "HSE06-D3(BJ)": [-11.8, -7.1, -3.8, -1.5], "spread": [3.9, 3.2, 2.6, 2.3]}}, "log10_rate_per_site_per_second_if_it_were_the_only_reaction": {"r²SCAN+rVV10": [-9.2, -4.9, -2.1, 0.0], "rev-vdW-DF2": [-7.9, -3.9, -1.2, 0.8], "optB88-vdW": [-7.9, -3.9, -1.2, 0.8], "HSE06-D3(BJ)": [-11.8, -7.1, -3.8, -1.5], "spread": [3.9, 3.2, 2.6, 2.3]}}]}, "notes_on_the_results": {"doubts": ["The step C₄H₉S* + H* → BuSH uses up a cell's 2 remaining acidic H, so by itself it can take at most 2 of its 6 molecules, and only thins the layer.", "The layer is crowded, in that its weakest molecule gains 0.8 eV less than a lone one in r²SCAN+rVV10. Any one molecule's loss can relieve that, so a fast loss may only thin the layer."]}, "run_times": ["r²SCAN+rVV10 relaxation, with the learned potential PET-MAD choosing the steps, 3 runs (162 to 177 atoms): 72 to 194 s each on 16 vCPUs (AMD EPYC, Intel Xeon).", "r²SCAN+rVV10 single point, with a search for lower electronic states, 10 runs (162 to 177 atoms): 59 to 288 s each on 16 vCPUs (AMD EPYC, Intel Xeon).", "search for the step's paths with the learned potential PET-MAD and D3(BJ), 2 runs (177 atoms): 3,945 to 4,924 s each on 32 vCPUs (AMD EPYC, Intel Xeon).", "r²SCAN+rVV10 search for saddles and their ends in the DFT code, with the learned potential PET-MAD choosing the steps, 2 runs (177 atoms): 1,629 to 2,055 s each on 16 vCPUs (AMD EPYC, Intel Xeon).", "r²SCAN+rVV10 relaxation of a molecule in the DFT code, with the learned potential PET-MAD choosing the steps, 2 runs (12 to 15 atoms): 29 to 32 s each on 8 vCPUs (AMD EPYC).", "r²SCAN+rVV10 single point of a molecule in the DFT code, with a search for lower electronic states, 2 runs (12 to 15 atoms): 33 to 38 s each on 8 vCPUs (AMD EPYC).", "rev-vdW-DF2 single point of a molecule in the DFT code, with a search for lower electronic states, 2 runs (12 to 15 atoms): 25 s each on 8 vCPUs (AMD EPYC).", "optB88-vdW single point of a molecule in the DFT code, with a search for lower electronic states, 2 runs (12 to 15 atoms): 25 to 31 s each on 8 vCPUs (AMD EPYC).", "HSE06-D3(BJ) single point of a molecule in the DFT code, with a search for lower electronic states, 2 runs (12 to 15 atoms): 32 to 35 s each on 8 vCPUs (AMD EPYC).", "rev-vdW-DF2 single point, with a search for lower electronic states (177 atoms): 66 s on 16 vCPUs (Intel Xeon).", "optB88-vdW single point, with a search for lower electronic states (177 atoms): 194 s on 16 vCPUs (Intel Xeon).", "HSE06-D3(BJ) single point, with a search for lower electronic states (177 atoms): 793 s on 16 vCPUs (Intel Xeon).", "rev-vdW-DF2 single points on 4 structures in the DFT code, with a search for lower electronic states (177 atoms): 577 s on 16 vCPUs (Intel Xeon).", "optB88-vdW single points on 4 structures in the DFT code, with a search for lower electronic states (177 atoms): 607 s on 16 vCPUs (Intel Xeon).", "HSE06-D3(BJ) single points on 4 structures in the DFT code, with a search for lower electronic states (177 atoms): 1,080 s on 16 vCPUs (AMD EPYC).", "rev-vdW-DF2 single points on 3 structures in the DFT code, with a search for lower electronic states (177 atoms): 224 s on 16 vCPUs (Intel Xeon).", "optB88-vdW single points on 3 structures in the DFT code, with a search for lower electronic states (177 atoms): 328 s on 16 vCPUs (Intel Xeon).", "HSE06-D3(BJ) single points on 3 structures in the DFT code, with a search for lower electronic states (177 atoms): 1,036 s on 16 vCPUs (Intel Xeon).", "r²SCAN+rVV10 force constants by finite differences in the DFT code, 9 runs (162 to 177 atoms): 295 to 4,175 s each on 16 vCPUs (AMD EPYC, Intel Xeon).", "r²SCAN+rVV10 force constants by finite differences in the DFT code (15 atoms): 1,022 s on 8 vCPUs (Intel Xeon)."]}